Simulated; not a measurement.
{"material": "amorphous SiO₂/largely crystalline HfO₂ with an oxide layer of 50% Dy and 50% W", "family": "dipole layers between amorphous silica and largely crystalline hafnia", "design": {"dopant": "Dy", "codopant": "W", "share": 50}, "added_cations_1e14_per_cm2": {"Dy": 3.63, "W": 3.63}, "method": "Learned potentials made this structure. NEP89 quenched the two films, and PET-MAD relaxed them, and then, with every mass set to 25 u, melted the middle of the stack at 5000 K, held it at 3200 K for 4.5 ps, cooled it to 1400 K in 9 ps and then to 100 K, and relaxed it. r²SCAN in our DFT code at 500 eV (PAW, Γ point, dipole correction) then relaxed it for up to 12 steps, towards 0.12 eV/Å. Atoms tagged 0 stayed where the potentials put them, and those tagged 2 moved as one body. The undoped stacks' and crystalline oxides' values were calculated beforehand in our DFT code, with the same PAW files. A threshold shift is the vacuum step of a blank, which is the same stack with a layer of HfO₂, less this stack's. The learned potential is poor for open 4f shells, so it melted Y in place of Dy, and only the DFT relaxation tells the two apart. There Dy is trivalent, with its 4f electrons held in the core, so their levels are left out of the gap.", "check_against_measurements": "This method missed its check: for six elements, differences between mean shifts were 0.32 V off, where 0.25 was allowed and predicting no change gives 0.44. That supports a large change's direction, and not its size. The other quantities are unchecked. Measured with Dy alone, in other stacks: about −0.25 V from a 1 nm cap, of which an unknown share reached the interface (Van Elshocht et al., Journal of Vacuum Science and Technology B 27, 209, 2009). No measured shift was compared for W.", "limits": "There is no silicon channel, gate metal or fixed charge, and the layer was put at the interface by hand. The potentials have no explicit long-range electrostatics. PET-MAD's energies favour large dipoles more than r²SCAN's do, so it probably exaggerates differences between layers. The slab's free faces can set its gap. The melt's height is fixed by an assumed volume for each oxide, which the added thickness mostly repeats.", "note": "This is one small glass. Its step scatters from glass to glass by 0.6 to 1.2 V, depending on the layer, so only the mean of many is a prediction. A state's shares are as our DFT code divides it among the atoms, and another division would give other shares.", "caution": "Some of these results are doubtful; see the notes after them.", "zero_of_the_shifts": "The blank only adds HfO₂ to HfO₂, which should shift nothing, yet its vacuum step lies 0.26 ± 0.05 V from that of the stack with no layer, for an unknown cause. So the zero of these shifts is unsure by about that much, and those from the blank were mostly more negative than the measured ones.", "threshold_shift_of_all_cells_V": {"mean": -0.297, "standard_error": 0.073, "cells": 128, "mean_from_the_stack_with_no_layer": -0.032}, "r2SCAN": {"vacuum_step_hafnia_less_silica_eV": -1.6, "slab_gap_eV": 2.764, "highest_filled_state_shares": {"Si": 0.03, "O": 0.95, "Hf": 0.0, "Dy": 0.02, "W": 0.0}, "lowest_empty_state_shares": {"Si": 0.02, "O": 0.39, "Hf": 0.01, "Dy": 0.0, "W": 0.58}, "threshold_shift_V": -0.266, "largest_force_left_eV_per_angstrom": 0.242, "dopants": {"Dy": {"effective_coordination_number": 5.27, "oxygen_bond_angstrom": 2.243, "share_of_its_oxygens_on_Si": 0.52, "share_of_its_oxygens_on_Hf": 0.29}, "W": {"effective_coordination_number": 4.86, "oxygen_bond_angstrom": 1.854, "share_of_its_oxygens_on_Si": 0.28, "share_of_its_oxygens_on_Hf": 0.33}}, "Si_O_Si_bridges": 41, "oxygens_on_one_Si": 14, "O_O_bonds": 0}, "structure_from_the_learned_potentials": {"cell_angstrom": [10.5, 10.5, 30.0], "elements": "Si O O O O Si O Si O O O O O O O O Si O O O O Si Si O Si Si Si Si O O O O O O O O O Si O O O Si Si O O O Si O Si Si Si Si O O Si O O O O O O O Si Si O O Si Si O Si O O O O O O O Hf O O O O O O Hf Hf Hf Hf Hf Hf Hf O O Hf Hf Hf Hf Hf Hf Hf Hf Hf Hf O O O O O Hf O O O Hf O O Hf O O O O O O O O O O O O O Hf O O Hf O O O O O Hf O O O O O O O O O O Dy O Dy Dy O O O O O W W W O O O O W O O Dy O", "tags": "00000110011001011111111110001000100000011011111001110100100101001111111022111212111212111222212111111221221221112122111222122212221122221112211211111111111111111111111111", "positions_angstrom": [[9.438, 1.567, 7.378], [3.667, 6.087, 7.537], [10.252, 8.343, 5.757], [7.912, 2.169, 7.531], [0.241, 3.894, 8.659], [10.417, 8.247, 12.229], [6.459, 0.01, 12.315], [0.986, 3.529, 7.285], [6.335, 0.138, 7.292], [6.585, 3.99, 11.669], [4.266, 8.993, 12.908], [3.45, 8.221, 9.06], [4.907, 9.695, 5.4], [1.593, 2.542, 10.438], [9.073, 8.654, 8.256], [0.152, 5.273, 14.737], [9.277, 4.424, 14.923], [5.46, 8.973, 10.59], [0.999, 5.225, 10.542], [4.782, 7.253, 14.782], [0.397, 6.782, 12.694], [6.104, 7.491, 10.684], [0.903, 0.311, 12.73], [9.158, 8.844, 13.077], [10.112, 4.909, 9.743], [6.342, 1.71, 7.647], [2.511, 9.424, 8.47], [1.383, 8.343, 5.961], [1.198, 9.201, 12.655], [2.467, 2.821, 7.408], [5.47, 8.047, 7.341], [5.261, 2.635, 6.831], [2.178, 0.95, 13.465], [9.355, 0.16, 6.597], [1.267, 4.969, 6.611], [10.402, 2.577, 6.522], [9.43, 6.233, 8.997], [3.481, 10.419, 5.812], [10.253, 1.352, 8.772], [1.841, 10.438, 9.534], [5.411, 6.572, 9.538], [2.72, 5.62, 6.291], [7.135, 1.124, 13.23], [9.118, 4.158, 10.819], [5.942, 1.933, 9.169], [5.788, 6.95, 12.197], [1.99, 4.022, 11.041], [7.583, 8.795, 6.012], [6.082, 9.27, 6.477], [5.01, 10.011, 11.747], [4.562, 7.342, 13.184], [9.056, 7.706, 9.55], [2.229, 6.995, 5.527], [0.198, 0.719, 11.356], [9.071, 9.065, 6.668], [2.196, 9.582, 5.242], [10.275, 0.559, 13.908], [1.453, 8.596, 7.567], [3.56, 4.339, 5.624], [7.679, 7.595, 10.385], [3.37, 10.364, 7.452], [10.143, 8.241, 10.647], [4.518, 7.212, 8.349], [3.714, 2.834, 6.311], [8.155, 2.077, 12.418], [8.578, 4.39, 13.466], [9.145, 9.912, 14.327], [8.088, 3.708, 12.036], [3.519, 4.224, 10.776], [0.86, 1.177, 9.938], [1.692, 4.18, 12.726], [3.457, 1.497, 5.381], [0.38, 9.809, 22.732], [3.884, 2.035, 22.94], [5.948, 2.522, 16.899], [1.199, 9.771, 18.943], [4.043, 0.769, 18.644], [7.383, 0.563, 24.32], [5.645, 3.293, 21.05], [7.379, 9.809, 22.733], [9.819, 3.008, 15.561], [5.777, 5.81, 20.725], [6.456, 0.33, 18.042], [5.631, 6.97, 24.751], [7.39, 4.511, 20.595], [3.882, 0.561, 24.319], [8.96, 3.06, 17.603], [7.548, 10.122, 20.696], [1.915, 7.725, 19.196], [2.131, 8.4, 23.216], [9.132, 3.153, 23.236], [9.13, 4.527, 24.705], [2.132, 1.713, 24.756], [8.959, 7.372, 19.464], [5.632, 8.4, 23.216], [0.566, 10.399, 20.759], [10.487, 9.963, 17.279], [5.557, 2.193, 19.137], [5.57, 7.406, 19.514], [3.935, 4.684, 20.558], [3.848, 10.225, 20.659], [7.38, 5.819, 24.33], [3.881, 5.82, 24.33], [5.523, 8.627, 21.138], [9.13, 6.968, 24.751], [5.63, 9.774, 24.683], [7.247, 6.266, 18.576], [2.129, 4.527, 24.705], [5.632, 3.152, 23.237], [0.622, 6.528, 20.017], [7.4, 3.203, 18.945], [2.242, 0.897, 20.957], [0.381, 5.819, 24.329], [1.464, 0.153, 16.1], [3.879, 4.56, 22.751], [0.382, 0.563, 24.319], [9.112, 3.388, 21.173], [7.367, 8.651, 19.388], [10.17, 8.065, 18.066], [0.38, 4.561, 22.749], [5.631, 4.528, 24.704], [7.382, 4.561, 22.75], [2.148, 8.727, 21.039], [0.382, 2.038, 22.94], [9.134, 9.772, 24.684], [2.13, 6.969, 24.749], [3.055, 8.385, 16.818], [3.881, 7.283, 22.934], [0.38, 7.282, 22.932], [9.132, 8.398, 23.216], [8.884, 5.82, 20.718], [2.072, 3.929, 20.982], [2.133, 3.152, 23.236], [9.132, 1.712, 24.758], [7.381, 7.282, 22.933], [7.383, 2.037, 22.941], [8.294, 4.844, 16.158], [9.212, 0.63, 20.405], [0.183, 4.601, 20.572], [5.634, 1.712, 24.758], [2.132, 9.774, 24.684], [1.829, 6.188, 17.578], [9.242, 8.642, 21.076], [3.876, 9.808, 22.731], [4.076, 8.909, 19.061], [4.574, 10.491, 15.904], [4.165, 0.785, 11.409], [5.916, 2.019, 13.908], [9.582, 1.19, 17.571], [1.293, 2.058, 15.156], [3.422, 2.647, 15.492], [5.038, 2.738, 10.82], [2.882, 9.484, 14.802], [10.243, 3.948, 18.671], [4.511, 5.984, 17.191], [5.788, 8.292, 17.36], [3.2, 6.487, 12.79], [4.233, 3.61, 18.948], [4.99, 9.955, 17.568], [3.025, 6.584, 16.369], [5.172, 2.877, 15.371], [7.805, 0.302, 14.444], [1.936, 7.422, 14.815], [2.702, 5.142, 15.13], [9.457, 9.21, 15.703], [1.656, 5.816, 13.694], [3.532, 6.52, 19.751], [5.746, 0.699, 20.613], [6.51, 6.299, 16.428], [5.565, 4.555, 15.117]]}, "structure_after_r2SCAN": {"cell_angstrom": [10.5, 10.5, 30.0], "elements": "Si O O O O Si O Si O O O O O O O O Si O O O O Si Si O Si Si Si Si O O O O O O O O O Si O O O Si Si O O O Si O Si Si Si Si O O Si O O O O O O O Si Si O O Si Si O Si O O O O O O O Hf O O O O O O Hf Hf Hf Hf Hf Hf Hf O O Hf Hf Hf Hf Hf Hf Hf Hf Hf Hf O O O O O Hf O O O Hf O O Hf O O O O O O O O O O O O O Hf O O Hf O O O O O Hf O O O O O O O O O O Dy O Dy Dy O O O O O W W W O O O O W O O Dy O", "tags": "00000110011001011111111110001000100000011011111001110100100101001111111022111212111212111222212111111221221221112122111222122212221122221112211211111111111111111111111111", "positions_angstrom": [[9.438, 1.567, 7.378], [3.667, 6.087, 7.537], [10.252, 8.343, 5.757], [7.912, 2.169, 7.531], [0.241, 3.894, 8.659], [10.623, 8.277, 12.186], [6.566, 0.257, 11.979], [0.986, 3.529, 7.285], [6.335, 0.138, 7.292], [6.666, 3.938, 11.685], [4.582, 8.973, 12.888], [3.45, 8.221, 9.06], [4.907, 9.695, 5.4], [1.653, 2.572, 10.368], [9.073, 8.654, 8.256], [0.414, 5.337, 14.644], [9.539, 4.478, 14.784], [5.542, 8.972, 10.499], [1.103, 5.273, 10.423], [5.121, 7.06, 14.642], [0.709, 6.841, 12.596], [6.216, 7.501, 10.587], [0.95, 0.415, 12.77], [9.349, 8.743, 13.097], [10.165, 4.941, 9.726], [6.342, 1.71, 7.647], [2.511, 9.424, 8.47], [1.383, 8.343, 5.961], [1.338, 9.323, 12.59], [2.467, 2.821, 7.408], [5.47, 8.047, 7.341], [5.261, 2.635, 6.831], [2.189, 1.062, 13.565], [9.355, 0.16, 6.597], [1.267, 4.969, 6.611], [10.402, 2.577, 6.522], [9.43, 6.233, 8.997], [3.481, 10.419, 5.812], [10.253, 1.352, 8.772], [1.824, 10.434, 9.531], [5.473, 6.575, 9.49], [2.72, 5.62, 6.291], [7.239, 1.158, 13.116], [9.206, 4.199, 10.82], [5.934, 1.905, 9.174], [6.034, 6.933, 12.099], [2.109, 4.066, 10.884], [7.583, 8.795, 6.012], [6.082, 9.27, 6.477], [5.126, 10.027, 11.642], [4.812, 7.296, 13.075], [9.152, 7.724, 9.543], [2.229, 6.995, 5.527], [0.245, 0.833, 11.395], [9.071, 9.065, 6.668], [2.196, 9.582, 5.242], [10.322, 0.512, 13.964], [1.453, 8.596, 7.567], [3.56, 4.339, 5.624], [7.78, 7.66, 10.356], [3.37, 10.364, 7.452], [10.262, 8.257, 10.616], [4.518, 7.212, 8.349], [3.714, 2.834, 6.311], [8.344, 2.162, 12.512], [8.718, 4.553, 13.397], [9.199, 9.854, 14.299], [8.19, 3.757, 12.036], [3.639, 4.196, 10.578], [0.881, 1.205, 9.933], [1.902, 4.286, 12.566], [3.457, 1.497, 5.381], [0.702, 9.614, 22.589], [4.207, 1.84, 22.797], [6.19, 2.394, 16.816], [1.484, 9.47, 18.79], [4.362, 0.574, 18.516], [7.706, 0.368, 24.178], [5.96, 3.08, 20.911], [7.701, 9.614, 22.591], [10.02, 3.023, 15.324], [6.108, 5.594, 20.507], [6.76, 0.215, 17.865], [5.953, 6.775, 24.609], [7.704, 4.267, 20.49], [4.205, 0.366, 24.176], [9.237, 3.075, 17.41], [7.916, 9.916, 20.53], [2.236, 7.492, 19.155], [2.454, 8.205, 23.074], [9.454, 2.958, 23.093], [9.452, 4.332, 24.563], [2.455, 1.518, 24.613], [9.185, 7.163, 19.306], [5.954, 8.205, 23.073], [0.945, 10.168, 20.602], [10.613, 9.818, 17.257], [5.874, 1.998, 18.983], [5.86, 7.185, 19.302], [4.253, 4.468, 20.42], [4.245, 9.988, 20.494], [7.703, 5.624, 24.188], [4.203, 5.625, 24.187], [5.774, 8.397, 20.982], [9.453, 6.774, 24.609], [5.952, 9.579, 24.54], [7.527, 6.152, 18.353], [2.452, 4.332, 24.562], [5.955, 2.957, 23.094], [0.882, 6.334, 19.87], [7.732, 3.024, 18.797], [2.604, 0.66, 20.77], [0.703, 5.624, 24.186], [1.594, -0.203, 16.046], [4.202, 4.365, 22.608], [0.705, 0.368, 24.177], [9.449, 3.152, 21.017], [7.612, 8.471, 19.262], [10.255, 7.905, 17.881], [0.703, 4.366, 22.607], [5.953, 4.333, 24.562], [7.704, 4.366, 22.607], [2.474, 8.534, 20.931], [0.704, 1.843, 22.798], [9.457, 9.577, 24.542], [2.452, 6.774, 24.607], [3.682, 8.512, 16.457], [4.204, 7.088, 22.792], [0.703, 7.088, 22.79], [9.454, 8.204, 23.074], [9.166, 5.593, 20.561], [2.378, 3.729, 20.834], [2.456, 2.957, 23.093], [9.455, 1.517, 24.615], [7.703, 7.088, 22.791], [7.706, 1.842, 22.799], [8.607, 4.837, 16.084], [9.598, 0.328, 19.962], [0.489, 4.406, 20.43], [5.957, 1.517, 24.616], [2.455, 9.579, 24.542], [2.198, 6.424, 17.338], [9.511, 8.446, 20.944], [4.199, 9.613, 22.589], [4.418, 8.697, 18.84], [4.881, 10.602, 15.724], [4.116, 0.704, 11.415], [5.98, 1.985, 13.813], [10.205, 1.316, 17.215], [1.352, 1.86, 15.505], [3.525, 2.59, 15.613], [5.094, 2.675, 10.868], [3.104, 9.623, 14.594], [10.548, 3.894, 18.481], [4.864, 6.12, 17.166], [6.237, 8.28, 17.08], [3.471, 6.479, 12.629], [4.527, 3.408, 18.805], [5.29, 9.829, 17.328], [3.473, 6.708, 16.146], [5.278, 2.742, 15.368], [7.795, 0.147, 14.24], [2.3, 7.508, 14.647], [3.027, 5.208, 15.003], [9.396, 9.242, 15.736], [1.935, 5.839, 13.606], [3.813, 6.303, 19.673], [6.11, 0.486, 20.456], [6.83, 6.252, 16.216], [5.718, 4.421, 15.164]]}, "notes_on_the_results": {"known_limit": "Where our DFT code holds a lanthanide's 4f shell in the core, it uses pslibrary's PAW files with an added f projector. That projector was set by agreement with VASP, so a repeat in VASP isn't wholly independent. "}, "run_times": ["melt and quench of 2 cells with the learned potential PET-MAD, 64 runs (170 atoms): 2,054 to 5,430 s each on 4 vCPUs (AMD EPYC, Intel Xeon).", "r²SCAN relaxation in our DFT code, 128 runs (170 atoms): 115 to 960 s each on 16 vCPUs (AMD EPYC, Intel Xeon).", "HSE06 single point in our DFT code, 4 runs (170 atoms): 704 to 1,156 s each on 16 vCPUs (AMD EPYC, Intel Xeon)."]}